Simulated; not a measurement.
{"formula": "Ca2Cu4GaSi3", "space_group": "P-4m2", "property": "optical response and colour of a metal", "method": {"name": "r²SCAN", "program": "dft", "known_error": "In our tests on 21 metals, its reflectance near 633 nm missed the measured one by 4 percentage points in the median, but by 19 to 28 in copper, TiN and AuAl₂, and in an earlier test by 38 in VN."}, "notes": ["The spectrum is that of independent particles, without local fields or spin–orbit coupling. The free electrons' damping isn't calculated, but taken as 0.1 eV. The transitions between bands are smeared by 0.1 eV, and their lifetimes, which would smooth peaks and dips, are left out.", "A reflectance is a flat surface's at normal incidence, and the colour is that of its mirror reflection in daylight. They and ε are means over polarisations. The film is free-standing and has that mean ε, and the sunlight is AM1.5G. The sphere is far smaller than the wavelength, and a value for a range is a mean over photon energy.", "r²SCAN puts the filled d bands of Cu too high, so any transitions from them begin too low, in a true metal by some tenths of an eV.", "The lowest plasmon is taken as the first energy at which ε₁ rises through zero with an ε₂ under 2, or under 5 if that zero is sharp. The strongest peak of energy loss can lie far higher. Over 8 eV ε₁ often grazes zero, so the plasmon can be many eV wide, and another zero could have counted. Its energy hasn't been tested against measurement."], "values": {"unscreened_plasma_energy_of_free_electrons_eV": 6.04, "least_unscreened_plasma_energy_over_polarisations_eV": 5.81, "polarisation_of_plasmon_and_onset": "none, as they are those of the mean ε", "lowest_plasmon_eV": 14.74, "interband_onset_eV": null, "reflectance_percent": {"450 nm": 39, "550 nm": 57, "633 nm": 58, "650 nm": 59}, "permittivity_at_633_nm": {"ε1": -5.2, "ε2": 12}, "interband_ε2": {"0.5 eV": 50, "0.75 eV": 31, "1 eV": 17, "1.25 eV": 17, "1.5 eV": 14, "2 eV": 12, "3 eV": 7.8, "5 eV": 7.8}, "plasmonic_quality_−ε1/ε2_at_633_nm": 0.42, "colour_CIELAB": {"L*": 80, "a*": -4, "b*": 16, "C*": 17}, "sunlight_absorbed_by_an_opaque_piece_percent": 35, "daylight_through_a_10_nm_film_percent": 37, "width_of_hyperbolic_range_eV": 0.0, "absorption_of_a_small_sphere_in_water_um2_per_um3": {"400 to 700 nm": 27, "700 to 1350 nm": 5.5}, "mean_interband_ε2_from_800_to_2500_nm": 23}, "structure": {"cell": {"a": 4.016, "c": 10.077}, "sites": [["Ca", "2g", 0, 0.5, 0.244], ["Cu", "1a", 0, 0, 0], ["Cu", "1b", 0.5, 0.5, 0], ["Cu", "2g", 0, 0.5, 0.6378], ["Ga", "1c", 0.5, 0.5, 0.5], ["Si", "1d", 0, 0, 0.5], ["Si", "2g", 0, 0.5, 0.872]], "relaxed_in": "r²SCAN", "starting_structure": "a calculated one from the Alexandria database"}, "ground_state": {"method": "r²SCAN", "program": "dft", "energy_above_hull_meV_per_atom": 30, "magnetic_order": "none"}, "notes_on_the_results": {"notes": ["The free electrons' plasma energy is 6.04 eV (6.1 across c and 5.8 along c). The mean ε₁ first rises through zero at 2.91 eV, but with an ε₂ of 7.7 that is too damped to count as a plasmon. The lowest zero that is sharp, or has little loss, is the plasmon at 14.74 eV.", "Up to 8 eV, the mean ε₂ of the transitions between bands has a local peak of 11 at 3.9 eV. It is already over 1 at 0.3 eV, the lowest energy that is looked at, so no onset is given. A clear window, in which it stays under 1 just above the plasmon, is looked for only where the plasmon lies under 5 eV.", "At 633 nm, depending on the polarisation, it reflects 55% across c and 65% along c, a contrast of 10 points.", "Between 0.5 and 5 eV, a small sphere of it in water absorbs with its most prominent peak at 2.56 eV, where its cross-section for each volume is 37 μm² per μm³ and ε is −1.6 + 4.5i for the polarisation that absorbs most. By 5 eV that cross-section has risen further, to 69. The sphere's plasmon needs ε₁ near −3.5 and a small ε₂.", "From 3.78 eV to 4.32 eV, ε₁ is negative for one polarisation and positive for another, and that is the widest of several such stretches. But to count as hyperbolic it has to be larger in size than ε₂ in both, and no such range is 0.05 eV wide. Within that stretch it comes nearest at 4.08 eV, where ε is −2.1 + 11i across c and 2.3 + 11i along c."]}, "run_times": {"this_property": ["r²SCAN single point with independent-particle optics (10 atoms, 384 k-points, 192-point k-mesh for the optics, 122 bands, k·p interpolation between the k-points): 2.3 min on 4 vCPUs (Intel Xeon)."]}}